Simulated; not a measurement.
{"formula": "Ag3NpF8", "space_group": "I4/mmm", "property": "band gap", "method": {"name": "HSE06, without phonons or spin–orbit coupling", "program": "dft", "known_error": "We have no test on such magnets, and in our tests on four magnetic dioxides of actinides HSE06 missed the measured gap by 0.3 eV on average."}, "notes": ["HSE06 with spin–orbit coupling isn't set up here for magnets.", "Spin–orbit coupling, which is left out, splits a partly filled f shell, and may change this gap markedly.", "The remaining notes are on the crystal's structure and ground state.", "A partly filled 5f shell has several states in r²SCAN, and a calculation can end in one that is up to 0.1 eV per atom above the lowest, with another gap and another ranking of the magnetic orders.", "The ground state's moments on neptunium are the spins alone, without the orbital moments that spin–orbit coupling brings. The real moments on neptunium, and their order, may be quite different, or they may vanish.", "Without a U, r²SCAN can turn an insulating oxide or halide with moments into a metal.", "r²SCAN can give a metal moments that are too large, or that the real one lacks, and can choose the wrong order."], "caution": "Some of these results are doubtful; see the notes after them.", "structure": {"cell": {"a": 5.578, "c": 11.17}, "sites": [["Ag", "2a", 0, 0, 0], ["Ag", "4d", 0, 0.5, 0.25], ["Np", "2b", 0, 0, 0.5], ["F", "16m", 0.2313, 0.2313, 0.3849]], "relaxed_in": "r²SCAN", "starting_structure": "a calculated one, made by putting other elements into a structure from the Materials Project or the Crystallography Open Database and relaxing it with the learned potential PET-OMat"}, "values": {"band_gap_eV": 0.94, "gap_type": "direct", "valence_top_at": "Γ", "conduction_bottom_at": "Γ", "least_direct_gap_eV": 0.94, "band_gap_with_spin_orbit_eV": null}, "ground_state": {"method": "r²SCAN", "program": "dft", "energy_above_hull_meV_per_atom": 0, "band_gap_eV": 0.0, "band_gap_with_spin_orbit_eV": 0.0, "magnetic_order": "ferromagnetic"}, "notes_on_the_results": {"notes": ["Both edges belong to the majority spin.", "HSE06's state is the lower of two that were found with the d or f orbitals filled differently, by 21 meV per atom.", "The structure was relaxed as a metal's, since r²SCAN leaves it no gap.", "The remaining notes are on the crystal's structure and ground state.", "The ground state's Fermi level lies about 0.2 eV below a gap of about 1.2 eV, with 1 hole between them for every 12 atoms. r²SCAN puts the filled 5f levels of neptunium too high and the empty ones too low, which can close a gap, and then makes its magnetic order unreliable."]}, "run_times": {"this_property": ["HSE06 single point with band energies, 3 runs (12 atoms, 5×5×5 k-mesh, spin-polarised): from 4.3 min (bands at 7 k-points) to 10 min (bands at 14 k-points) on 16 vCPUs (Intel Xeon), summing to 24 min.", "PBEsol+U single point, 2 runs (12 atoms, 16 k-points, spin-polarised): 5 s each on 4 vCPUs (AMD EPYC).", "PBEsol+U search for the lowest filling of the orbitals (12 atoms, 16 k-points, spin-polarised, light settings): 15 s on 4 vCPUs (AMD EPYC).", "Together these used 6.3 vCPU-hours."]}}